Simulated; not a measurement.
{"formula": "Rh2WO6", "space_group": "P4_2/mnm", "property": "surface energy and work function", "of": {"face": "(1 0 0)", "termination": "3 O, with Rh2W at 0.91 Å beneath it as cut"}, "method": {"name": "r²SCAN on a slab", "program": "dft", "known_error": "In our r²SCAN tests, work functions were 0.2 eV too low on average and up to 0.7 (37 faces of 16 crystals), and five elements' mean surface energies within 21% of measurement; compounds' are untested."}, "notes": ["The surface stress is rough: in our test on one face of a metal, it went from 0.8 to 1.9 N/m with the mesh and the thickness.", "The cut breaks 9.5 Rh–O (1.99 Å) and 4.8 W–O (1.96 Å) bonds per nm², for the two new faces together.", "The slab is bare and stoichiometric. A learned potential (PET-OMat) chose its cut and starting positions, from which r²SCAN relaxed it. A reconstruction may have been missed, and no other thickness was tried.", "The values leave out spin–orbit coupling."], "caution": "The crystal's structure or ground state is in some doubt; see the notes after the results.", "structure": {"cell": {"a": 4.619, "c": 9.093}, "sites": [["Rh", "4e", 0, 0, 0.3318], ["W", "2a", 0, 0, 0], ["O", "4f", 0.2999, 0.2999, 0], ["O", "8j", 0.3041, 0.3041, 0.344]], "relaxed_in": "r²SCAN", "starting_structure": "a calculated one from the Materials Cloud three-dimensional crystals database, as copied in the data set Massive Atomic Diversity", "slab": {"atoms": 54, "thickness_A": 13.9, "surface_cell": {"a": 4.62, "b": 9.09, "gamma": 90.0}}}, "values": {"surface_energy_J_per_m2": 1.59, "work_function_eV": 6.0, "tensile_surface_stress_averaged_over_directions_N_per_m": 0.1, "outer_atoms_move_out_from_slab_middle_A": {"O": {"least": -0.01, "greatest": 0.1}}}, "ground_state": {"method": "r²SCAN", "program": "dft", "energy_above_hull_meV_per_atom": 0, "magnetic_order": "none"}, "notes_on_the_results": {"notes": ["The remaining notes are on the crystal's structure and ground state.", "The ground state's bands, in r²SCAN, touch or overlap only slightly, and that functional can close a real gap."]}, "run_times": {"this_property": ["The learned potential PET-OMat, first guess at the structure, which DFT may not use (18 atoms): 13 s on 4 vCPUs (AMD EPYC).", "The learned potential PET-OMat, screening and relaxations of candidate slabs, 3 runs (at most 112 atoms): from 58 s (1 face) to 7.2 min (13 faces) on 16 vCPUs (AMD EPYC), summing to 10 min.", "r²SCAN relaxation in a fixed cell, 4 runs (cell with vacuum): from 20 s (36 atoms, 64 k-points, 5 steps) to 74 s (72 atoms, 24 k-points, 8 steps) on 16 vCPUs (AMD EPYC), summing to 3.9 min.", "r²SCAN single point, 7 runs: from 12 s (18 atoms, 1,152 k-points) to 75 s (72 atoms, 54 k-points, cell with vacuum) on 16 vCPUs (AMD EPYC), summing to 5.0 min.", "r²SCAN single point with band energies (36 atoms, 144 k-points, bands at 17 k-points, cell with vacuum): 31 s on 16 vCPUs (AMD EPYC).", "Together these used 5.3 vCPU-hours.", "These runs were for 4 cuts of its faces together."]}}